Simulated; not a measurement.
{"title": "Selective deposition: a molecule's loss from a full layer of BuNH₂ [butylamine] on bare Ru(0001), by H₂ [hydrogen]", "notation": "A star marks what is bound to the surface. Where an atom or a bond is called the face's, it may be the layer's.", "scope": "Only a few sorts of loss were searched, and “the by-product” is whatever leaves the layer. The co-reactant has to react within the layer. Any that splits elsewhere on the metal and diffuses in is left out. No other isomer of what leaves was searched.", "series": [{"series": "Selective deposition: a molecule's loss from a layer of BuNH₂ [butylamine] on each surface, by H₂ [hydrogen]", "what_changes": "the surface"}, {"series": "Selective deposition: a molecule's loss from a layer of each inhibitor on bare Ru(0001), by H₂ [hydrogen]", "what_changes": "the inhibitor"}, {"series": "Selective deposition: a molecule's loss from a layer of BuNH₂ [butylamine] on bare Ru(0001), by each co-reactant", "what_changes": "the co-reactant"}], "method": {"slab": "The slab was cut from the bulk crystal, with 4 atomic layers. The lowest 2 are held at the bulk's places. Its pattern was then repeated in a wider cell. It carries a layer of C₄H₁₀N from BuNH₂, held by C–Ru and N–Ru bonds (BuNH₂ → C₄H₁₀N* + ½ H₂), with 4 in the cell, or 2.5 per nm². Learned potentials proposed that packing, and it's full by our own criterion. For each sort of loss up to three molecules were tried, from the half that the potential finds better held (or the nearest pairs, for a disulfide), and the easiest is given. A weaker one may go sooner, and the last ones later. For this record DFT relaxed all but the 50 held atoms of the slab's 160 (Ru₁₀₀C₁₆H₄₀N₄), in a periodic cell of 13.49 by 13.49 Å at 120° (1.57 nm²) that is 27.5 Å high.", "dft": "Plane-wave PAW DFT, with a cutoff of 510 eV (around which the plane waves fade out), a 2×2 mesh of k-points shifted from Γ by 0.5 and 0.5 of a step, Gaussian smearing of 0.2 eV and a dipole correction. Each gas is one molecule in a box, at the same cutoff. Structures were converged on r²SCAN+rVV10's own forces, to 0.03 eV/Å unless a doubt says otherwise, by our optimiser, in which a learned potential only chooses the next point. Each energy is then a single point with a search for lower electronic states, magnetic ones included. The values in optB88-vdW, rev-vdW-DF2 and RPBE are such single points on r²SCAN+rVV10's structures, and not those methods' own minima or saddles. RPBE has no dispersion term, so can put a state that dispersion binds, as it does a large adsorbed molecule, far too high.", "search_for_poses": "The bound state is the lowest unreacted one that the searches for reactions met, so only places near the reacting sites were tried.", "search_for_reactions": "The sorts of reaction were chosen by rule, from the molecule's groups and the face's sites. Each was searched with the potential PET-MAD (PET-MAD-S 1.6, learned from r²SCAN without spin), with D3(BJ) added, from many docked starts at a few sites of each kind, by climbing from half-made bonds and by driving them. DFT followed the likeliest paths of the likeliest sorts, going by their tops and by how firmly their products are held. A product is its own path's, and a lower one may lie at another site. A saddle has a negative curvature in DFT, and was followed down on both sides. No barrier was searched for between the gas, the bound state and a path's own start. A lower path, or another reaction altogether, may exist.", "warnings": "The optimiser's points go through the program's interface for dynamics, which can warn of a trajectory's energy whenever the search jumps to an unrelated structure. A real change of electronic state at a given structure shows against its single point, and is then listed as a doubt.", "states": "All of these are r²SCAN+rVV10's, unless a key names another method. An atom's number is its place in the cell, and a bonded neighbour is any atom within about 1.3 times the sum of the covalent radii, which at a saddle can be a mere contact. Energies count from the surface before the step, with any arriving gas far away. An imaginary wavenumber is from DFT's curvature along a direction that the optimiser's model gave, so its size is a lower limit. Where a molecule has no bound empty level, its LUMO is a state of its box. The dipole is the whole cell's, and is positive where its positive end is on top. Lists of vibrations hold the other atoms still, and so can give a smaller imaginary one. Positions are those of the molecule and the atoms that hold it, with the vacuum along +z."}, "known_errors": ["This method's transition states missed our check against measurements: r²SCAN+rVV10 put 18 of 19, mostly of small molecules on silicon and metals, lower against the gas than experiments do, and was off by 0.38 eV on average (76% of their mean size, or 3.7 decades in a rate at 250 °C), and rev-vdW-DF2 by 0.30 eV (59%). A second check judged r²SCAN+rVV10's mean errors by pass marks that we fixed beforehand. Its measurements are mostly of small molecules, and its desorptions mostly of weakly bound ones, near 200 K. The 55 free-energy barriers to desorption from metals were 22% off, mostly too high, which passes, but is no better than guessing one value for all (rev-vdW-DF2 was 30% off, mostly too low, and misses). Without Au and Ag r²SCAN+rVV10's error is 32%, which would miss. The 31 on bare oxides and graphite were 18% off, which passes (rev-vdW-DF2 was 29% off, and misses). The 20 prefactors of desorption were 1.5 decades off, mostly too high, which only just passes, but is no better than guessing one value for all. The 16 free-energy barriers to a first reaction on metals were 26% off, mostly too low, which misses (rev-vdW-DF2 was 26% off, mostly too low, and misses). The 14 free-energy barriers to a layer's decomposition on metals were 51% off, mostly too high, which misses, and is no better than guessing one value for all (rev-vdW-DF2 was 50% off, and misses). The worst was four times too high, in a perfect layer that left its fragments no free site, and 3 more layers gave no value. The 10 chances that a precursor reacts at a collision were 4.2 decades off, too high in 8, which misses, and is no better than guessing one value for all (rev-vdW-DF2 was 4.0 decades off, too high in 8, and misses). About half of those references are our estimates from the dose that saturates a face, whereas the calculation is for its best site. The 12 chances that H₂ or CH₄ reacts at a collision with a metal were 1.6 decades off, too high in 12, which passes (rev-vdW-DF2 was 1.0 decades off, too high in 10, and passes). The 43 full layers' densities were 27% off, which misses. On metals the outcome was right for 42 of 43 molecules that react on heating, and 18 of 27 that leave whole, which misses. Another 5 of its slowest cases hadn't ended. No rate was checked for a precursor of Mo, Ru or Hf, on a native oxide, or for any precursor on a layer.", "Outside the rates, energies are electronic ones, extrapolated to no smearing, with no zero-point, thermal or entropy terms and no spin–orbit coupling. They hold for this slab and coverage, and the slab's size wasn't varied for this case.", "The layer is one small, perfect patch, and its neighbours' rearranging adds noise to every energy. A molecule beside a gap, a step or an earlier loss may go much sooner. One that has made further bonds to the face or to its neighbours, which this layer leaves out, may go much later.", "These are calculated steps on ideal slabs, and no forecast of whether or where a film grows, even where the methods agree. A rule that we built on such steps called 22 of 50 published cases of selective deposition rightly (44%), where always saying “no selectivity” gets 25."], "doubts": ["Some of these results are doubtful; see the notes after them."], "reactions": [{"sort": "the group's replacement by the co-reactant", "equation": "C₄H₁₀N* + H₂ → BuNH₂ + H*", "reacting_bonds": {"where_the_path's_search_began": "at a Ru atom bonded to nine Ru, for the first molecule that was tried", "bonds_to_form": ["H162–C103"], "bonds_to_break": ["H161–H162"], "pairs_that_the_search_drew_together": ["H161–Ru82"], "bonds_free_to_break_or_stay": ["C103–Ru87", "N105–Ru86"]}, "outcome": "Two saddles were found on the path.", "reference": "Its energies count from another form of the surface, 0.03 eV above the prepared one in r²SCAN+rVV10.", "values": [{"quantity": "energy of the highest saddle, from the reactants apart", "eV": {"optB88-vdW": 0.31, "rev-vdW-DF2": 0.27, "RPBE": 0.57}}, {"quantity": "largest rise to a saddle on the path itself, between the two states that give it in r²SCAN+rVV10", "definition": "The energy of saddle 2 less that of intermediate 1. It's the path's largest rise from a minimum to a later saddle.", "eV": {"optB88-vdW": 0.49, "rev-vdW-DF2": 0.54, "RPBE": 0.32}}, {"quantity": "reaction energy with all the products on the surface, from the reactants apart", "eV": {"r²SCAN+rVV10": -1.2, "optB88-vdW": -1.08, "rev-vdW-DF2": -1.09, "RPBE": -1.24}, "agreement": "The slab's 3 methods with dispersion agree on the sign, and span 0.12 eV, or 10% of r²SCAN+rVV10's value. RPBE, without dispersion, has the same sign as r²SCAN+rVV10."}, {"quantity": "reaction energy with the by-product in the gas, from the reactants apart", "eV": {"r²SCAN+rVV10": 0.3, "optB88-vdW": 0.37, "rev-vdW-DF2": 0.24, "RPBE": -1.33}, "agreement": "The slab's 3 methods with dispersion agree on the sign, and span 0.13 eV, or 43% of r²SCAN+rVV10's value. RPBE, without dispersion, has the opposite sign to r²SCAN+rVV10."}, {"quantity": "desorption energy of the by-product, which includes the surface's relaxation afterwards, with no barrier searched for"}], "states": [{"state": "the path's start", "is": "a minimum", "energy_eV": 0.19, "lengths_Å": {"H162–C103": 3.94, "H161–H162": 0.76, "H161–Ru82": 2.67, "C103–Ru87": 2.18, "N105–Ru86": 2.19}, "bonded_neighbours_Å": {"Ru82": "9 Ru at 2.55 to 2.74", "Ru86": "N105 2.19, 9 Ru at 2.62 to 2.71", "Ru87": "C103 2.18, 9 Ru at 2.60 to 2.74", "C103": "H111 1.11, C104 1.52, C102 1.53, Ru87 2.18", "N105": "H115 1.02, H114 1.02, C104 1.48, Ru86 2.19", "H161": "H162 0.76", "H162": "H161 0.76"}, "bader_charges_e": {"Ru82": -0.09, "Ru86": 0.12, "Ru87": 0.1, "C103": -0.15, "N105": -1.05, "H161": 0.01, "H162": -0.05, "sum over the atoms from the gas": -0.04}, "work_function_eV": 3.03, "dipole_e_Å": 1.85}, {"state": "saddle 1", "is": "a saddle", "lengths_Å": {"H162–C103": 3.67, "H161–H162": 0.77, "H161–Ru82": 2.27, "C103–Ru87": 2.18, "N105–Ru86": 2.19}, "angles_deg": {"H161–H162–C103": 102, "Ru87–C103–H162": 87}, "imaginary_wavenumber_per_cm": 112, "bonded_neighbours_Å": {"Ru82": "9 Ru at 2.56 to 2.74", "Ru86": "N105 2.19, 9 Ru at 2.62 to 2.71", "Ru87": "C103 2.18, 9 Ru at 2.60 to 2.74", "C103": "H111 1.11, C104 1.52, C102 1.53, Ru87 2.18", "N105": "H115 1.02, H114 1.02, C104 1.48, Ru86 2.19", "H161": "H162 0.77", "H162": "H161 0.77"}, "bader_charges_e": {"Ru82": -0.07, "Ru86": 0.12, "Ru87": 0.1, "C103": -0.15, "N105": -1.05, "H161": 0.01, "H162": -0.07}, "work_function_eV": 3.03, "dipole_e_Å": 1.84}, {"state": "intermediate 1", "is": "a minimum", "energy_eV": -1.22, "lengths_Å": {"H162–C103": 2.59, "H161–H162": 3.0, "H161–Ru82": 1.82, "C103–Ru87": 2.19, "N105–Ru86": 2.19}, "bonded_neighbours_Å": {"Ru82": "H161 1.82, H162 1.82, 9 Ru at 2.57 to 2.79", "Ru86": "N105 2.19, 9 Ru at 2.60 to 2.73", "Ru87": "H162 1.88, C103 2.19, 9 Ru at 2.64 to 2.79", "C103": "H111 1.11, C104 1.52, C102 1.54, Ru87 2.19", "N105": "H114 1.02, H115 1.02, C104 1.48, Ru86 2.19", "H161": "Ru82 1.82, Ru77 1.90, Ru81 1.99", "H162": "Ru82 1.82, Ru83 1.88, Ru87 1.88"}, "bader_charges_e": {"Ru82": 0.08, "Ru86": 0.14, "Ru87": 0.17, "C103": -0.15, "N105": -1.05, "H161": -0.3, "H162": -0.27}, "work_function_eV": 3.09, "dipole_e_Å": 1.8, "other_bonds_since_the_reactants": "Ru77–H161, Ru81–H161, Ru82–H162, Ru83–H162 and Ru87–H162 formed"}, {"state": "saddle 2", "is": "a saddle", "energy_eV": -0.58, "lengths_Å": {"H162–C103": 1.53, "H161–H162": 2.95, "H161–Ru82": 1.83, "C103–Ru87": 2.34, "N105–Ru86": 2.2}, "angles_deg": {"H161–H162–C103": 134, "Ru87–C103–H162": 46}, "imaginary_wavenumber_per_cm": 912, "bonded_neighbours_Å": {"Ru82": "H161 1.83, 9 Ru at 2.56 to 2.75", "Ru86": "N105 2.20, 9 Ru at 2.59 to 2.74", "Ru87": "H162 1.70, C103 2.34, 9 Ru at 2.64 to 2.74", "C103": "H111 1.09, C104 1.51, C102 1.53, Ru87 2.34", "N105": "H114 1.02, H115 1.02, C104 1.48, Ru86 2.20", "H161": "Ru82 1.83, Ru77 1.91, Ru81 1.98", "H162": "Ru87 1.70"}, "bader_charges_e": {"Ru82": 0.04, "Ru86": 0.15, "Ru87": 0.08, "C103": -0.14, "N105": -1.05, "H161": -0.31, "H162": -0.06}, "work_function_eV": 3.06, "dipole_e_Å": 1.83, "other_bonds_since_the_reactants": "Ru77–H161 and Ru81–H161 formed"}, {"state": "the path's end", "is": "a minimum", "energy_eV": -1.2, "lengths_Å": {"H162–C103": 1.11, "H161–H162": 4.33, "H161–Ru82": 1.86, "C103–Ru87": 3.33, "N105–Ru86": 2.22}, "bonded_neighbours_Å": {"Ru82": "H161 1.86, 9 Ru at 2.57 to 2.75", "Ru86": "N105 2.22, 9 Ru at 2.62 to 2.72", "Ru87": "9 Ru at 2.56 to 2.72", "C103": "H111 1.09, H162 1.11, C104 1.51, C102 1.52", "N105": "H115 1.02, H114 1.02, C104 1.48, Ru86 2.22", "H161": "Ru82 1.86, Ru77 1.90, Ru81 1.94", "H162": "C103 1.11"}, "bader_charges_e": {"Ru82": 0.01, "Ru86": 0.12, "Ru87": -0.05, "C103": 0.05, "N105": -1.06, "H161": -0.32, "H162": -0.01}, "work_function_eV": 3.06, "dipole_e_Å": 1.83, "other_bonds_since_the_reactants": "Ru77–H161 and Ru81–H161 formed"}, {"state": "the surface after the step", "is": "a minimum", "lengths_Å": {"H161–Ru82": 1.85}, "bonded_neighbours_Å": {"Ru82": "H161 1.85, 9 Ru at 2.57 to 2.75", "Ru86": "9 Ru at 2.57 to 2.69", "Ru87": "9 Ru at 2.58 to 2.69", "H161": "Ru82 1.85, Ru77 1.89, Ru81 1.93"}, "bader_charges_e": {"Ru82": 0.0, "Ru86": -0.07, "Ru87": -0.08, "H161": -0.3}, "dipole_e_Å": 1.54, "other_bonds_since_the_reactants": "Ru77–H161 and Ru81–H161 formed"}, {"state": "the leaving gas", "is": "a molecule of C₄H₁₁N", "bonded_neighbours_Å": {"C103": "H111 1.09, H162 1.10, C104 1.52, C102 1.52", "N105": "H114 1.01, H115 1.01, C104 1.46", "H162": "C103 1.10"}, "bader_charges_e": {"C103": 0.07, "N105": -1.04, "H162": -0.04}, "homo_lumo_gap_eV": {"r²SCAN+rVV10": 5.53}}], "vibrations_at_its_top": {"method": "r²SCAN+rVV10, harmonic, with imaginary wavenumbers written as negative", "moving_atoms": "C4H12N", "zero_point_energy_less_the_reactants_eV": 0.07, "wavenumbers_per_cm": [3847, 3507, 3430, 3078, 3072, 3007, 3003, 2960, 2915, 2826, 2816, 1605, 1493, 1486, 1474, 1456, 1381, 1360, 1329, 1309, 1278, 1253, 1187, 1118, 1084, 1074, 1034, 1005, 960, 934, 902, 806, 757, 620, 592, 542, 526, 472, 470, 381, 361, 331, 259, 230, 188, 160, 122, 89, 57, 48, -135]}, "positions_Å": {"saddle 1": "Ru82 8.09 3.10 12.30; Ru86 9.43 5.46 12.36; Ru87 6.71 5.48 12.37; C101 5.73 5.43 16.80; C102 6.05 4.95 15.39; C103 6.67 6.02 14.48; C104 8.04 6.50 14.95; N105 9.14 5.60 14.53; H106 5.23 4.65 17.38; H107 6.63 5.72 17.36; H108 5.07 6.31 16.77; H109 6.70 4.07 15.43; H110 5.13 4.60 14.91; H111 6.02 6.91 14.56; H112 8.26 7.50 14.53; H113 8.08 6.63 16.04; H114 10.03 5.92 14.91; H115 8.99 4.66 14.89; H161 8.51 2.58 14.46; H162 8.26 2.78 15.16", "the surface after the step": "Ru77 9.45 0.76 12.30; Ru81 10.80 3.14 12.32; Ru82 8.08 3.15 12.31; Ru86 9.45 5.46 12.31; Ru87 6.76 5.44 12.30; H161 9.38 2.34 13.35"}}], "notes_on_the_results": {"doubts": ["The layer is crowded, in that its weakest molecule gains 0.6 eV less than a lone one in r²SCAN+rVV10. Any one molecule's loss can relieve that, so a fast loss may only thin the layer.", "No bound state of the whole molecule was found."]}, "run_times": ["r²SCAN+rVV10 relaxation, with the learned potential PET-MAD choosing the steps, 10 runs (146 to 162 atoms): 191 to 1,685 s each on 16 vCPUs (AMD EPYC, Intel Xeon).", "r²SCAN+rVV10 single point, with a search for lower electronic states, 18 runs (146 to 162 atoms): 1,402 to 6,031 s each on 16 vCPUs (AMD EPYC, Intel Xeon).", "r²SCAN+rVV10 relaxation of a molecule in the DFT code, with the learned potential PET-MAD choosing the steps, 3 runs (2 to 16 atoms): 15 to 28 s each on 8 vCPUs (AMD EPYC).", "r²SCAN+rVV10 single point of a molecule in the DFT code, with a search for lower electronic states, 3 runs (2 to 16 atoms): 15 to 35 s each on 8 vCPUs (AMD EPYC).", "search for the step's paths with the learned potential PET-MAD and D3(BJ) (162 atoms): 3,299 s on 32 vCPUs (AMD EPYC).", "r²SCAN+rVV10 search for saddles and their ends in the DFT code, with the learned potential PET-MAD choosing the steps, 7 runs (162 atoms): 3,321 to 54,710 s each on 16 vCPUs (AMD EPYC, Intel Xeon).", "anneals by molecular dynamics, and relaxations with a learned potential, and not DFT, 2 runs (146 atoms): 17 to 68 s each on one shared H100.", "rev-vdW-DF2 single point of a molecule in the DFT code, with a search for lower electronic states, 3 runs (2 to 16 atoms): 9 to 105 s each on 8 vCPUs (AMD EPYC, Intel Xeon).", "optB88-vdW single point of a molecule in the DFT code, with a search for lower electronic states, 3 runs (2 to 16 atoms): 10 to 109 s each on 8 vCPUs (AMD EPYC, Intel Xeon).", "RPBE single point of a molecule in the DFT code, with a search for lower electronic states, 3 runs (2 to 16 atoms): 5 to 66 s each on 8 vCPUs (AMD EPYC, Intel Xeon).", "rev-vdW-DF2 single point, with a search for lower electronic states (160 atoms): 788 s on 16 vCPUs (AMD EPYC).", "optB88-vdW single point, with a search for lower electronic states (160 atoms): 2,312 s on 16 vCPUs (Intel Xeon).", "RPBE single point, with a search for lower electronic states (160 atoms): 958 s on 16 vCPUs (AMD EPYC).", "rev-vdW-DF2 single points on 4 structures in the DFT code, with a search for lower electronic states (162 atoms): 4,390 s on 16 vCPUs (Intel Xeon).", "optB88-vdW single points on 4 structures in the DFT code, with a search for lower electronic states (162 atoms): 4,801 s on 16 vCPUs (Intel Xeon).", "RPBE single points on 4 structures in the DFT code, with a search for lower electronic states (162 atoms): 4,179 s on 16 vCPUs (Intel Xeon).", "rev-vdW-DF2 single points on 6 structures in the DFT code, with a search for lower electronic states (162 atoms): 5,602 s on 16 vCPUs (AMD EPYC).", "optB88-vdW single points on 6 structures in the DFT code, with a search for lower electronic states (162 atoms): 12,677 s on 16 vCPUs (Intel Xeon).", "RPBE single points on 6 structures in the DFT code, with a search for lower electronic states (162 atoms): 4,651 s on 16 vCPUs (Intel Xeon).", "r²SCAN+rVV10 force constants by finite differences in the DFT code, 7 runs (146 to 162 atoms): 1,069 to 8,218 s each on 16 vCPUs (AMD EPYC, Intel Xeon).", "r²SCAN+rVV10 force constants by finite differences in the DFT code, 2 runs (2 to 16 atoms): 29 to 478 s each on 8 vCPUs (AMD EPYC)."]}